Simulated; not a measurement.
{"formula": "Y3Rh4In7", "space_group": "C2/m", "property": "orbital make-up of the electronic states", "method": {"name": "r²SCAN, with Löwdin's projections of the states", "program": "our DFT code", "known_error": "In our tests on 61 crystals, our DFT code and VASP agreed within 0.05 eV on a centre and 1 point on a share nine times in ten, but another choice of orbitals often changes a share by 10 to 60% of itself, and typically moves a centre by 0.1 eV, or by 0.3 for an early metal's d and 0.7 for a metal's p."}, "notes": ["Our DFT code projects the states on free atoms' orbitals, made orthogonal by Löwdin's method, and our own script averages over energy, so counts and shares are approximate.", "A shell's centre is the mean energy of the middle 80% of its filled states, over all its element's atoms, and its marks are the means around their 10% and 90% points. Its count includes its share of the bonds, so a formally empty shell has one too.", "Energies are from the Fermi level, and states are counted down to −12 eV, or −17 for Y 4d, In 5s and In 5p. A shell may have gaps between its marks, so its centre is a mean and needn't be a level. Weight in a distant band can pull a mark far out, and the centre too.", "Densities of states are of both spins, and are converged to about 5%, except beside narrow peaks and in dips. Those at the Fermi level are averaged over about 0.1 eV, so beside a steep edge they take in its tail.", "The rest of the states lies in shells that aren't named, such as most elements' outer s, or in no orbital, as between the atoms. Most metals' empty p shells aren't projected on, so their neighbours' counts and shares take in part of that weight.", "The d shell of Y is wide enough to take in part of the neighbours' states, so its weight in the filled states and at the Fermi level can be too high.", "These states are calculated without spin–orbit coupling, which would split In 5p."], "structure": {"cell": {"a": 16.105, "b": 4.438, "c": 9.897, "beta": 122.32}, "sites": [["Y", "2a", 0, 0, 0], ["Y", "4i", 0.3053, 0, 0.2931], ["Rh", "4i", 0.113, 0, 0.8309], ["Rh", "4i", 0.3304, 0, 0.7205], ["In", "2c", 0, 0, 0.5], ["In", "4i", 0.1612, 0, 0.4254], ["In", "4i", 0.3162, 0, 0.9739], ["In", "4i", 0.4938, 0, 0.7157]], "relaxed_in": "r²SCAN", "starting_structure": "a calculated one from the Alexandria database"}, "values": {"filled_shells": {"Y 4d": {"electrons_per_atom": 1.9, "centre_eV": -2.32, "lower_mark_eV": -6.0, "upper_mark_eV": -0.3}, "Rh 4d": {"electrons_per_atom": 8.5, "centre_eV": -2.2, "lower_mark_eV": -3.6, "upper_mark_eV": -1.0}, "In 5s": {"electrons_per_atom": 1.1, "centre_eV": -6.09, "lower_mark_eV": -8.5, "upper_mark_eV": -2.3}, "In 5p": {"electrons_per_atom": 2.1, "centre_eV": -3.11, "lower_mark_eV": -6.9, "upper_mark_eV": -0.5}}, "states_at_the_fermi_level_per_eV_per_atom": 0.49, "mean_states_per_eV_per_atom_in_ranges_from_the_fermi_level": {"−1.5 to 0 eV": 0.62, "−0.3 to 0 eV": 0.54, "0 to 0.3 eV": 0.51, "0 to 1.5 eV": 0.48}, "shares_at_the_fermi_level_percent": {"In 5p": 36, "Rh 4d": 30, "Y 4d": 25, "In 5s": 4, "the rest": 6}, "states_at_the_fermi_level_per_eV_per_atom_of_its_element": {"Y 4d": 0.57, "Rh 4d": 0.51, "In 5s": 0.043, "In 5p": 0.35}}, "ground_state": {"method": "r²SCAN", "program": "our DFT code", "energy_above_hull_meV_per_atom": 69, "magnetic_order": "none"}, "notes_on_the_results": {"notes": ["Within 1.5 eV of the Fermi level the density of states, per eV and atom and averaged over about 0.1 eV, is highest (0.81) at the lower end of that range. Within 1.5 eV of the Fermi level it is lowest (0.44) at +0.75 eV."]}, "run_times": {"this_property": ["Our DFT code, r²SCAN single point with density of states (14 atoms, 9×9×9 k-mesh, 16×16×16 k-mesh for the density of states): 6.4 min on 16 vCPUs (Intel Xeon)."]}}